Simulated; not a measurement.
{"formula": "V5W2Mo5", "space_group": "C2/m", "property": "relaxed structure and formation energy", "method": {"name": "r²SCAN", "program": "dft", "known_error": "On alloys and other crystals with few anions or none in our tests, it missed measured formation enthalpies by 0.05 eV per atom and volumes by 1.5% on average. Its competing phases and elements may have used any of our builds. Put on one zero, their energies agreed within 0.13 meV per atom in nine of ten, but about one magnetic run in fifty ended in another state."}, "notes": ["A learned potential took the relaxation's first steps, and DFT finished it. No distortion of lower symmetry was looked for, except any that an order of spins or orbitals brings, so the crystal may be unstable against one.", "The values with spin–orbit coupling rest on a further run, with no atom moved. All the others leave it out.", "The hull is built from a list of measured and predicted phases of these elements, in the same method. Most of those were relaxed by a learned potential and then loosely by DFT, which in a few left the potential's cell as it was.", "In our tests the cohesive energies of 22 transition metals missed by 0.4 eV per atom on average, and a compound carries its elements' errors in proportion.", "The states at the Fermi level are averaged over about 0.1 eV.", "A label such as V1 counts that element's sites, in the structure's order.", "The formation energy is relative to bcc V, bcc W and bcc Mo.", "Our list of phases has no other structure of this formula, so none was compared."], "values": {"formation_energy_eV_per_atom": -0.11, "energy_above_hull_meV_per_atom": 15, "cohesive_energy_eV_per_atom": 5.73, "band_gap_eV": 0.0, "states_at_fermi_level_per_eV_per_atom": 0.59, "unenhanced_sommerfeld_coefficient_mJ_per_K2_per_mol_of_atoms": 1.4, "density_g_per_cm3": 10.43, "volume_Å3_per_atom": 14.62, "magnetic_order": "none", "formation_energy_with_spin_orbit_eV_per_atom": -0.105, "band_gap_with_spin_orbit_eV": 0.0, "states_at_fermi_level_with_spin_orbit_per_eV_per_atom": 0.59, "dimensions_of_bonding": 3, "is_polar": false, "nearest_neighbours_Å": {"V–Mo": 2.63, "V–W": 2.65, "Mo–Mo": 2.66}, "neighbours": {"V1": "2 W at 2.67 Å, 10 Mo (4 at 2.67, 2 at 3.07 and 4 at 3.10 Å) and 2 V at 2.70 Å", "V2": "6 Mo (3 at 2.63 to 2.66 and 3 at 3.08 to 3.09 Å), 2 W at 2.65 and 2.66 Å and 6 V (3 at 2.66 to 2.68 and 3 at 3.05 to 3.06 Å)", "V3": "7 Mo (4 at 2.64 to 2.70 and 3 at 3.11 Å), 4 V (1 at 2.66, 1 at 2.70 and 2 at 3.05 Å) and 3 W (2 at 2.68 and 1 at 3.05 Å)", "W": "6 V (5 at 2.65 to 2.68 and 1 at 3.05 Å) and 8 Mo (3 at 2.67 to 2.69 and 5 at 3.07 to 3.09 Å)", "Mo1": "8 V (2 at 2.64, 4 at 2.66 and 2 at 3.09 Å), 2 Mo at 2.68 Å and 4 W at 3.07 Å", "Mo2": "5 Mo (4 at 2.66 to 2.71 and 1 at 3.09 Å), 6 V (3 at 2.67 to 2.70 and 3 at 3.07 to 3.11 Å) and 3 W (1 at 2.69 and 2 at 3.09 Å)", "Mo3": "8 V (3 at 2.63 to 2.65 and 5 at 3.08 to 3.11 Å), 3 W (2 at 2.67 and 1 at 3.07 Å) and 3 Mo (1 at 2.67, 1 at 2.68 and 1 at 2.71 Å)"}, "lowest_mixture_of_other_formulas": [{"formula": "V4Mo5", "space_group": "C2/m", "share_of_atoms": 0.75, "formation_energy_eV_per_atom": -0.135, "structure_is_from": "OQMD"}, {"formula": "VW2", "space_group": "I4/mmm", "share_of_atoms": 0.25, "formation_energy_eV_per_atom": -0.096, "structure_is_from": "OQMD"}], "energy_above_that_mixture_meV_per_atom": 15}, "structure": {"cell": {"a": 9.239, "b": 4.351, "c": 9.262, "beta": 109.53}, "sites": [["V", "2a", 0, 0, 0], ["V", "4i", 0.1659, 0, 0.5017], ["V", "4i", 0.2512, 0, 0.2542], ["W", "4i", 0.0804, 0, 0.7489], ["Mo", "2d", 0, 0.5, 0.5], ["Mo", "4i", 0.3326, 0, -0.0001], ["Mo", "4i", 0.4124, 0, 0.7477]], "relaxed_in": "r²SCAN", "before_relaxation": {"source": "a calculated one from the Alexandria database", "space_group": "C2/m", "cell": {"a": 9.286, "b": 4.374, "c": 9.308, "beta": 109.19}, "sites": [["V", "2a", 0, 0, 0], ["V", "4i", 0.1662, 0, 0.5014], ["V", "4i", 0.2508, 0, 0.2537], ["W", "4i", 0.0808, 0, 0.7486], ["Mo", "2d", 0, 0.5, 0.5], ["Mo", "4i", 0.3327, 0, 0], ["Mo", "4i", 0.4127, 0, 0.7478]]}}, "notes_on_the_results": {"notes": ["The relaxed crystal is itself among the listed phases, one from Alexandria.", "No lower state came from starting with parallel or opposed spins."]}, "run_times": {"relaxation_and_ground_state": ["The learned potential PET-OMat, first guess at the structure, which DFT may not use (12 atoms): 8 s on 4 vCPUs (AMD EPYC).", "r²SCAN single point, 2 runs (12 atoms): 13 s (192 k-points, light settings) and 16 s (64 k-points, spin-polarised) on 4 vCPUs (AMD EPYC).", "r²SCAN single point, 9 runs: from 10 s (12 atoms, 192 k-points, spin-polarised, light settings) to 25 s (24 atoms, 96 k-points, spin-polarised, light settings) on 16 vCPUs (AMD EPYC), summing to 2.2 min.", "r²SCAN relaxation, 2 runs (12 atoms): 15 s (240 k-points, 5 steps) and 22 s (540 k-points, 4 steps) on 16 vCPUs (AMD EPYC).", "r²SCAN single point with band energies (12 atoms, 288 k-points, bands at 314 k-points): 17 s on 16 vCPUs (AMD EPYC).", "r²SCAN single point with density of states (12 atoms, 120 k-points, 960-point k-mesh for the density of states): 15 s on 16 vCPUs (AMD EPYC).", "r²SCAN+SOC single point with density of states (12 atoms, 120 k-points, 960-point k-mesh for the density of states): 46 s on 16 vCPUs (AMD EPYC).", "Together these used 68 vCPU-minutes."]}}